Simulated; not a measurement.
{"formula": "AgNpBr6", "space_group": "C2/m", "property": "refractive index and optical absorption", "method": {"name": "r²SCAN+rVV10 by independent particles, moved to HSE06's gap, without excitons, local fields, phonons or spin–orbit coupling", "program": "dft", "known_error": "We have no test on magnets, and in our tests on 54 other crystals with direct gaps over 1.2 eV, it missed the refractive index measured below the gap by 3% on average."}, "notes": ["Spin–orbit coupling, which is left out, splits a partly filled f shell, and may change the gap and this spectrum markedly.", "The onsets share the error of HSE06's gap. We have no test on such magnets, and in our tests on four magnetic dioxides of actinides HSE06 missed the measured gap by 0.3 eV on average.", "Coordinates of k are in the reciprocal axes of the conventional cell.", "The remaining notes are on the crystal's structure and ground state.", "A partly filled 5f shell has several states in r²SCAN, and a calculation can end in one that is up to 0.1 eV per atom above the lowest, with another gap and another ranking of the magnetic orders.", "The ground state's moments on neptunium are the spins alone, without the orbital moments that spin–orbit coupling brings. The real moments on neptunium, and their order, may be quite different, or they may vanish.", "r²SCAN puts the filled 5f levels of neptunium too high and the empty ones too low, so the real gap may be much wider than r²SCAN's, as it was by 1.5 to 2 eV in our tests of three dioxides.", "r²SCAN+rVV10 can choose the wrong magnetic order, or give one to a crystal that really has none."], "caution": "Some of these results are doubtful; see the notes after them.", "structure": {"cell": {"a": 6.869, "b": 11.502, "c": 6.908, "beta": 112.78}, "sites": [["Ag", "2a", 0, 0, 0], ["Np", "2d", 0, 0.5, 0.5], ["Br", "4i", 0.2675, 0, 0.7354], ["Br", "8j", 0.2646, 0.3321, 0.7598]], "relaxed_in": "r²SCAN+rVV10", "starting_structure": "a calculated one from the Alexandria database"}, "values": {"refractive_index_at_long_wavelengths": 2.46, "electronic_permittivity": 6.07, "refractive_index_at_589_nm": 2.03, "refractive_index_at_589_nm_by_polarisation": {"at 54° from c": 1.66, "at 31° from a": 2.19, "along b": 2.21}, "birefringence_at_long_wavelengths": 0.585, "birefringence_at_589_nm": 0.548, "abbe_number": null, "onset_of_direct_absorption_at_1_per_μm_eV": 1.21, "onset_above_band_gap_eV": 0.37, "onset_of_direct_absorption_at_10_per_μm_eV": 1.29, "direct_absorption_at_589_nm_per_μm": 1.8, "efficiency_of_an_ideal_solar_cell_0.5_μm_thick_by_direct_absorption_percent": 20.4}, "ground_state": {"method": "r²SCAN+rVV10", "program": "dft", "energy_above_hull_meV_per_atom": 1, "magnetic_order": "ferrimagnetic"}, "notes_on_the_results": {"notes": ["Every transition is moved up by 0.78 eV, which makes the least direct gap 1.14 eV, as in HSE06. The band gap in HSE06 is 0.85 eV, and without a phonon or the flip of a spin nothing is absorbed between the two.", "The transition across r²SCAN+rVV10's least direct gap, at a point near k = (0, 0.33, 0), is forbidden or nearly so: its Kane energy 2|p|²/m is under 0.01 eV. No transition at that point up to 3.0 eV higher has a mean Kane energy of 1 eV.", "Some polarisation reaches 1 per μm at 1.14 eV, and at 1.29 eV all of them do, a spread of 0.15 eV. The first polarisation lies along b and the last at 33° from a, 90° apart.", "Up to 8 eV, the mean ε₂, smoothed by 0.1 eV, has 5 peaks, of which the lowest in energy and the most prominent are 8.2 at 1.4 eV, 3.0 at 3.6 eV, 3.1 at 5.5 eV and 3.9 at 7.1 eV.", "Light of 589 nm lies above the direct gap, so the index there is the real part of a complex one, which we haven't tested and which can change fast with the wavelength. The mean index rises by 0.5780 from 656 to 486 nm, for an Abbe number of 1.8, which doesn't count, since the crystal absorbs at or near those wavelengths.", "Sunlight (AM1.5G) offers 52.4 mA/cm² above the band gap of 0.85 eV, of which a film 500 nm thick on a mirror, with no reflection at its front, absorbs 40.1 by direct transitions. With only the radiative loss of a perfect absorber with that gap, a film's efficiency would be 20.4%. That is as uncertain as the absorption near the edge.", "The shift exceeds the gap that it corrects, so the strength of the absorption near the edge is uncertain. Where that absorption is strong, the index is uncertain too, even at long wavelengths. In a magnet one shift for all transitions is crude, and those within an ion's own shell, which colour many such crystals, are missing. Local fields would lower the index and the absorption most for light polarised perpendicular to its layers. In our tests on four layered semiconductors, that index less the one within the layers was 0.2 to 0.6 too high, so a large birefringence may be half the real one, and a small one many times too small or of the wrong sign. With Np, spin–orbit coupling could lower the edge by anything from almost nothing to about 1.2 eV, and no value from this spectrum is corrected for that. If p, d or f levels of Np form a band edge, spin–orbit coupling mixes them, which can brighten a weak or forbidden transition, though not one that parity forbids, and can shrink the spread between polarisations. r²SCAN+rVV10 misplaces the f levels of Np, so the transitions from or to them are unreliable."]}, "run_times": {"this_property": ["HSE06 single point with band energies, 2 runs (8 atoms, 3×3×3 k-mesh, bands at 8 k-points, spin-polarised): 86 s to 5.8 min each on 16 vCPUs.", "PBEsol+U single point, 2 runs (8 atoms, 18 k-points, spin-polarised): 10 to 50 s each on 4 vCPUs (Intel Xeon).", "PBEsol+U search for the lowest filling of the orbitals (8 atoms, 18 k-points, spin-polarised, light settings): 3.0 min on 4 vCPUs (Intel Xeon).", "r²SCAN+rVV10 single point with independent-particle optics, 2 runs (8 atoms, 180 k-points, spin-polarised): 35 s (1 k-point for the optics, 24 empty bands) and 2.0 min (57 empty bands, k·p interpolation between the k-points) on 16 vCPUs (AMD EPYC).", "Together these used 2.9 vCPU-hours."]}}